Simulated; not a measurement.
{"formula": "K2BaNpS4", "space_group": "P2/m", "property": "refractive index and optical absorption", "method": {"name": "r²SCAN+rVV10 by independent particles, moved to HSE06's gap, without excitons, local fields, phonons or spin–orbit coupling", "program": "dft", "known_error": "We have no test on magnets, and in our tests on 54 other crystals with direct gaps over 1.2 eV, it missed the refractive index measured below the gap by 3% on average."}, "notes": ["Spin–orbit coupling, which is left out, splits a partly filled f shell, and may change the gap and this spectrum markedly.", "The onsets share the error of HSE06's gap. We have no test on such magnets, and in our tests on four magnetic dioxides of actinides HSE06 missed the measured gap by 0.3 eV on average.", "Coordinates of k are in the reciprocal axes of the conventional cell.", "The remaining notes are on the crystal's structure and ground state.", "A partly filled 5f shell has several states in r²SCAN, and a calculation can end in one that is up to 0.1 eV per atom above the lowest, with another gap and another ranking of the magnetic orders.", "The ground state's moments on neptunium are the spins alone, without the orbital moments that spin–orbit coupling brings. The real moments on neptunium, and their order, may be quite different, or they may vanish.", "r²SCAN puts the filled 5f levels of neptunium too high and the empty ones too low, so the real gap may be much wider than r²SCAN's.", "r²SCAN+rVV10 can choose the wrong magnetic order, or give one to a crystal that really has none."], "caution": "Some of these results are doubtful; see the notes after them.", "structure": {"cell": {"a": 7.623, "b": 4.238, "c": 7.6, "beta": 108.77}, "sites": [["K", "1a", 0, 0, 0], ["K", "1e", 0.5, 0.5, 0], ["Ba", "1f", 0, 0.5, 0.5], ["Np", "1g", 0.5, 0, 0.5], ["S", "2m", 0.2806, 0, 0.7118], ["S", "2n", 0.291, 0.5, 0.2946]], "relaxed_in": "r²SCAN+rVV10", "starting_structure": "a calculated one from the Alexandria database"}, "values": {"refractive_index_at_long_wavelengths": 2.09, "electronic_permittivity": 4.38, "refractive_index_at_589_nm": 2.2, "refractive_index_at_589_nm_by_polarisation": {"at 35° from c": 2.05, "along b": 2.26, "at 17° from a": 2.28}, "birefringence_at_long_wavelengths": 0.174, "birefringence_at_589_nm": 0.23, "abbe_number": null, "onset_of_direct_absorption_at_1_per_μm_eV": 2.56, "onset_above_band_gap_eV": 0.36, "onset_of_direct_absorption_at_10_per_μm_eV": 3.2, "direct_absorption_at_589_nm_per_μm": 0, "efficiency_of_an_ideal_solar_cell_0.5_μm_thick_by_direct_absorption_percent": 8.2}, "ground_state": {"method": "r²SCAN+rVV10", "program": "dft", "energy_above_hull_meV_per_atom": 55, "magnetic_order": "ferromagnetic", "kind_of_order_is_decided_in_this_method": false}, "notes_on_the_results": {"notes": ["Every transition is moved up by 1.55 eV, which makes the least direct gap 2.50 eV, as in HSE06. The band gap in HSE06 is 2.20 eV, and without phonons nothing is absorbed between the two.", "The transition across r²SCAN+rVV10's least direct gap, at the zone-boundary point k = (0.5, 0.5, 0), is forbidden or nearly so: its Kane energy 2|p|²/m is under 0.01 eV. The first transition at that point whose mean Kane energy is 1 eV or more lies 1.85 eV higher.", "Some polarisation reaches 1 per μm at 2.54 eV, and at 3.03 eV all of them do, a spread of 0.49 eV. The first polarisation lies at 10° from a and the last at 22° from c, 39° apart. In between, the strongest absorption falls back to 1.7 per μm, at 2.78 eV.", "Up to 10 eV, the mean ε₂, smoothed by 0.1 eV, has peaks of 1.7 at 3.3 eV, 4.1 at 5.8 eV and 5.6 at 9.3 eV.", "The mean index rises by 0.1563 from 656 to 486 nm, for an Abbe number of 7.7, which doesn't count, since the crystal absorbs at or near those wavelengths.", "Sunlight (AM1.5G) offers 10.6 mA/cm² above the band gap of 2.20 eV, of which a film 500 nm thick on a mirror, with no reflection at its front, absorbs 4.8 by direct transitions. With only the radiative loss of a perfect absorber with that gap, a film's efficiency would be 8.2%. That is as uncertain as the absorption near the edge.", "The shift exceeds the gap that it corrects, so the strength of the absorption near the edge is uncertain. Where that absorption is strong, the index is uncertain too, even at long wavelengths. In a magnet one shift for all transitions is crude, and those within an ion's own shell, which colour many such crystals, are missing. With Np, spin–orbit coupling could lower the edge by anything from almost nothing to about 1.2 eV, and no value from this spectrum is corrected for that. If p, d or f levels of Np form a band edge, spin–orbit coupling mixes them, which can brighten a weak or forbidden transition, though not one that parity forbids, and can shrink the spread between polarisations. r²SCAN+rVV10 misplaces the f levels of Np, so the transitions from or to them are unreliable.", "The remaining notes are on the crystal's structure and ground state.", "The magnetic order is undecided, since the lowest states are too close to rank with confidence."]}, "run_times": {"this_property": ["HSE06 single point with band energies, 2 runs (8 atoms, 45 k-points, bands at 9 k-points, spin-polarised): 3.9 to 4.5 min each on 16 vCPUs (Intel Xeon).", "PBEsol+U single point, 2 runs (8 atoms, 12 k-points, spin-polarised): 7 to 11 s each on 4 vCPUs (Intel Xeon).", "PBEsol+U search for the lowest filling of the orbitals (8 atoms, 12 k-points, spin-polarised, light settings): 43 s on 4 vCPUs (Intel Xeon).", "r²SCAN+rVV10 single point with independent-particle optics, 2 runs (8 atoms, 200 k-points, spin-polarised): 68 s (1 k-point for the optics, 31 empty bands) and 5.1 min (59 empty bands, k·p interpolation between the k-points) on 16 vCPUs (Intel Xeon).", "Together these used 4.0 vCPU-hours."]}}